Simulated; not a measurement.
{"formula": "CaLa2VO6", "space_group": "P2_1/c", "property": "orbital make-up of the electronic states", "method": {"name": "r²SCAN+U (U = 1 eV on V), with Löwdin's projections of the states", "program": "our DFT code", "known_error": "In our tests on eleven compounds of Cr to Ni, VASP's U, which acts on other orbitals than our DFT code's, gave the d states 1 to 9 points more of the valence edge, in one made the lowest empty state another band's, and moved the d states' centre up by up to 0.4 eV and the anion's p down by up to 0.6 in the five where those were compared, while another choice of orbitals often changes a share by 10 to 60% of itself."}, "notes": ["Our DFT code projects the states on free atoms' orbitals, made orthogonal by Löwdin's method, and our own script averages over energy, so counts and shares are approximate.", "A shell's centre is the mean energy of the middle 80% of its filled states, over all its element's atoms, and its marks are the means around their 10% and 90% points. Its count includes its share of the bonds, so a formally empty shell has one too.", "What a shell has below the lowest energy that is counted, as in the 2s bands of N, O and F, is left out, so its count can be short.", "Energies are from the valence-band top, and states are counted down to −12 eV. A shell may have gaps between its marks, so its centre is a mean and needn't be a level. Weight in a distant band can pull a mark far out, and the centre too.", "The U lowers the filled states of the shell that it acts on and raises the empty ones, so these figures depend on its size.", "The shares of the highest filled and the lowest empty state are means over any states that are degenerate with them. Those within 0.3 eV can differ, since a flatter band nearby can outweigh that state.", "The rest of the states lies in shells that aren't named, such as most elements' outer s, or in no orbital, as between the atoms. Most metals' empty p shells aren't projected on, so their neighbours' counts and shares take in part of that weight.", "The empty d shell of Ca is projected on for the shares, and not for the counts.", "The d shells of Ca and La are wide enough to take in part of the neighbours' states, so their weight in the filled states can be too high.", "The f shell of La is empty in the free atom, so its count is mixed in from other states, and its weight in the filled states depends much on the projection.", "The remaining notes are on the crystal's structure and ground state.", "r²SCAN+U can choose the wrong magnetic order, or give one to a crystal that really has none.", "A U can give moments to a compound with one d electron that really has none, as it does the metal SrVO₃, and VO₂, whose ions really pair."], "caution": "The crystal's structure or ground state is in some doubt; see the notes after the results.", "values": {"filled_shells": {"La 5d": {"electrons_per_atom": 1.2, "centre_eV": -3.73, "lower_mark_eV": -4.9, "upper_mark_eV": -2.2}, "La 4f": {"electrons_per_atom": 0.2, "centre_eV": -2.83, "lower_mark_eV": -4.4, "upper_mark_eV": -1.8}, "V 3d": {"electrons_per_atom": 2.9, "centre_eV": -3.55, "lower_mark_eV": -5.0, "upper_mark_eV": -0.1}, "O 2p": {"electrons_per_atom": 4.9, "centre_eV": -3.22, "lower_mark_eV": -4.7, "upper_mark_eV": -1.9}}, "shares_within_0.3_eV_of_the_valence_band_top_percent": {"V 3d": 65, "O 2p": 27, "La 5d": 3, "Ca 3d": 1, "La 4f": 1, "the rest": 2}, "shares_within_0.3_eV_of_the_conduction_band_bottom_percent": {"V 3d": 77, "O 2p": 15, "La 5d": 3, "La 4f": 2, "Ca 3d": 2, "the rest": 2}, "shares_of_the_highest_filled_state_percent": {"V 3d": 63, "O 2p": 31, "La 4f": 2, "La 5d": 1, "the rest": 2}, "shares_of_the_lowest_empty_state_percent": {"V 3d": 79, "O 2p": 9, "Ca 3d": 5, "La 5d": 3, "La 4f": 2, "the rest": 2}, "other_spins_edge_below_the_valence_band_top_eV": 1.54, "other_spins_edge_above_the_conduction_band_bottom_eV": 0.67, "top_and_bottom_have_opposite_spins": false}, "structure": {"cell": {"a": 5.637, "b": 5.831, "c": 9.848, "beta": 124.14}, "sites": [["Ca", "2a", 0, 0, 0], ["La", "4e", 0.2615, 0.0524, 0.7503], ["V", "2d", 0.5, 0, 0.5], ["O", "4e", 0.165, 0.0407, 0.2699], ["O", "4e", 0.2751, 0.6778, 0.0469], ["O", "4e", 0.3808, 0.2186, 0.062]], "relaxed_in": "r²SCAN+U (U = 1 eV on V)", "starting_structure": "a calculated one from the Alexandria database"}, "ground_state": {"method": "r²SCAN+U", "program": "our DFT code", "energy_above_hull_meV_per_atom": 25, "magnetic_order": "ferromagnetic", "kind_of_order_is_decided_in_this_method": false}, "notes_on_the_results": {"notes": ["The remaining notes are on the crystal's structure and ground state.", "The magnetic order is undecided, since the lowest states are too close to rank with confidence.", "The gap depends on the order: in r²SCAN+U and on the same k-points, another state, with opposed spins and no net moment, has a gap that is 0.20 eV wider.", "The electrons with a U may settle in several states, and this is the lowest that a search found in this cell."]}, "run_times": {"this_property": ["Our DFT code, r²SCAN+U single point with density of states, 2 runs (20 atoms, 75 k-points, 700-point k-mesh for the density of states, spin-polarised): 81 to 93 s each on 16 vCPUs (AMD EPYC).", "Of these, the runs added for the analysis of the shells (methods run: r²SCAN+U) used 22 vCPU-minutes.", "Of these, the runs added for the analysis of the band edges (methods run: r²SCAN+U) used 25 vCPU-minutes.", "A calculation may also rest on runs that weren't added for it."]}}